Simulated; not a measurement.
{"series": "Capture at the levels of Cu_Ga in zinc-blende GaP", "what_changes": "the charge", "about": "These values are gathered from the members' own records, and the series may have further members that aren't given here. A pair of members is compared in the methods that have both. The methods disagree on it if two put it in opposite orders, each by more than any stated margin, and it's otherwise too close to tell if one is within that margin. Signs are counted likewise. A percentage is null where the mean size is within the margin. Agreement between methods doesn't show that they're right.", "quantities": [{"quantity": "the level above the valence band, in eV", "methods_and_checks": ["DFT, in supercells of 120 to 224 sites, with the screened hybrid HSE06, r²SCAN with 1/ε∞ of exact exchange (DD-r²SCAN), the middle-range hybrid HISS and plain r²SCAN. Each has its own band edges and its own curves, along the line between the two charges' minima. A small v is a vacancy. HSE06's levels passed their lab check, missing 55 measured ones, mostly in Si, Ge and GaN, by 0.13 eV on average (10% of the gap), while HISS's and r²SCAN's failed it. HSE06's differences within a host missed by 0.14 eV, nearly their own mean size, its only three in oxides were about 0.4 eV too shallow, and no gate oxide or silicon nitride was checked."], "members": [{"member": "(0/-1)", "note": "Its own record has further notes.", "HSE06": 0.32, "DD-r²SCAN": 0.4, "HISS": 0.38, "r²SCAN": 0.27}, {"member": "(-1/-2)", "HSE06": 0.81, "HISS": 0.94, "r²SCAN": 0.66}]}, {"quantity": "the mean of the two charges' relaxation energies, in eV", "methods_and_checks": ["DFT, in supercells of 120 to 224 sites, with the screened hybrid HSE06, r²SCAN with 1/ε∞ of exact exchange (DD-r²SCAN), the middle-range hybrid HISS and plain r²SCAN. Each has its own band edges and its own curves, along the line between the two charges' minima. A small v is a vacancy. These missed their lab check: 20 in HSE06, mostly in GaN, were too large by 0.17 eV on average (53% of their mean), as an offset and not a factor, though changes within a host were good to 28%."], "members": [{"member": "(0/-1)", "note": "Its own record has further notes.", "HSE06": 0.11, "DD-r²SCAN": 0.1, "r²SCAN": 0.08}, {"member": "(-1/-2)", "r²SCAN": 0.1}]}, {"quantity": "the classical barrier to capturing a hole, in eV, where the level is in the gap and the curves give one under 2.5", "methods_and_checks": ["DFT, in supercells of 120 to 224 sites, with the screened hybrid HSE06, r²SCAN with 1/ε∞ of exact exchange (DD-r²SCAN), the middle-range hybrid HISS and plain r²SCAN. Each has its own band edges and its own curves, along the line between the two charges' minima. A small v is a vacancy. These missed their lab check: half of 16 in HSE06 were 0.12 to 2.3 eV where the measured activation energy is under 0.09, so a high one doesn't show that the real capture is slow."], "members": [{"member": "(0/-1)", "note": "Its own record has further notes. HSE06's, DD-r²SCAN's, HISS's and r²SCAN's rest on an extended curve."}, {"member": "(-1/-2)", "note": "HSE06's, DD-r²SCAN's, HISS's and r²SCAN's rest on an extended curve."}]}]}